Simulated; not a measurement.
{"formula": "Cs3PaSe4", "space_group": "Cmmm", "property": "effective masses", "method": {"name": "r²SCAN+rVV10 without spin–orbit coupling or phonons, as the bare bands' conductivity masses, averaged over each edge's carriers at 300 K", "program": "The DFT code and BoltzTraP2 26.3.1"}, "notes": ["A carrier's mass is the harmonic mean over directions.", "The distance to the next band is the least at one k-point, among the states within 0.1 eV of the edge.", "Values are capped at 50 mₑ. A heavier mass is only rough, and the interpolation's noise can make it far too light.", "In reality an actinide's 5f bands are much changed by spin–orbit coupling and by correlation, which are left out, so the figures for any edge that is made of them are only a rough guide.", "Coordinates of k are in the reciprocal axes of the conventional cell.", "The remaining notes are on the crystal's structure and ground state.", "Few compounds of Pa have been made, so a missing competing phase is likelier than usual.", "The gap in r²SCAN+rVV10 is typically 20 to 30% too narrow, by our tests.", "With spin–orbit coupling a gap in r²SCAN+rVV10 is usually too narrow, so it needn't be nearer the real one than the gap without."], "caution": "Some of these results are doubtful; see the notes after them.", "structure": {"cell": {"a": 10.019, "b": 13.974, "c": 4.422}, "sites": [["Cs", "2a", 0, 0, 0], ["Cs", "4f", 0.25, 0.25, 0.5], ["Pa", "2b", 0.5, 0, 0], ["Se", "4h", 0.3116, 0, 0.5], ["Se", "4i", 0, 0.3092, 0]], "relaxed_in": "r²SCAN+rVV10", "starting_structure": "a calculated one from the Alexandria database"}, "values": {"electron_mass_mₑ": 7.3, "electron_masses_by_direction_mₑ": {"along c": 2.7, "along a": 24, "along b": "over 50"}, "electron_density_of_states_mass_mₑ": 13, "effective_density_of_conduction_states_at_300_K_per_cm3": 1.2e+21, "conduction_bottom_at": "zone-boundary point k = (0.5, 0.5, 0.5)", "distance_to_the_next_conduction_band_eV": 0.0, "hole_mass_mₑ": 1.0, "hole_masses_by_direction_mₑ": {"along b": 0.84, "along c": 1.0, "along a": 1.5}, "hole_density_of_states_mass_mₑ": 1.3, "effective_density_of_valence_states_at_300_K_per_cm3": 3.6e+19, "valence_top_at": "zone-boundary point k = (0, 1, 0)", "distance_to_the_next_valence_band_eV": 0.36}, "ground_state": {"method": "r²SCAN+rVV10", "program": "dft", "energy_above_hull_meV_per_atom": 0, "magnetic_order": "none"}, "notes_on_the_results": {"notes": ["Electrons, whose edge lies at the zone-boundary point k = (0.5, 0.5, 0.5): 2.72 mₑ along c, 23.6 along a and 1400 along b, with a harmonic mean of 7.31. Their density-of-states mass, with all bands and valleys, is 13.0 mₑ. At the edge's own wavevector, the next band lies 0.01 eV higher. Among the states within 0.1 eV of the edge, that vertical distance falls to zero."], "on_the_method": {"known_error": "We have no test on bands as narrow as its electrons', whose masses depend strongly on the functional, and whose real carriers often hop as small polarons."}}, "run_times": {"this_property": ["r²SCAN+rVV10 single point with band energies, 2 runs (8 atoms, 32 k-points): 9 s (bands at 1 k-point) and 42 s (bands at 36 k-points) on 4 vCPUs (Intel Xeon).", "r²SCAN+rVV10 single point with band energies, 4 runs (8 atoms, 32 k-points): from 9 s (bands at 257 k-points) to 23 s (bands at 320 k-points) on 16 vCPUs, summing to 70 s.", "BoltzTraP2, band interpolation and Boltzmann transport (8 atoms, 6 bands, 485 irreducible k-points): 4 s on 4 vCPUs (AMD EPYC).", "Together these used 22 vCPU-minutes."]}}